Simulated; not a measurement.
{"formula": "GdTbO2S", "space_group": "P3m1", "property": "relaxed structure and formation energy", "method": {"name": "r²SCAN", "program": "our DFT code", "known_error": "On compounds of trivalent lanthanides with 4f in the core in our tests, it missed measured volumes by 1.5% and five formation enthalpies by 0.1 eV per atom on average. Its competing phases and elements may have used any of our builds. Put on one zero, their energies agreed within 0.13 meV per atom in nine of ten, but about one magnetic run in fifty ended in another state."}, "notes": ["A learned potential took the relaxation's first steps, and DFT finished it. No distortion of lower symmetry was looked for, except any that an order of spins or orbitals brings, so the crystal may be unstable against one.", "The hull is built from a list of measured and predicted phases of these elements, in the same method. Most of those were relaxed by a learned potential and then loosely by DFT, which in a few left the potential's cell as it was.", "A label such as O1 counts that element's sites, in the structure's order.", "Our list of phases has no other structure of this formula, so none was compared.", "Tb is calculated as trivalent, with its 4f electrons held in the core, so their moment and levels are left out. Its PAW file is pslibrary's, regenerated with an added f projector that was set by agreement with VASP.", "Holding 4f in the core leaves false steps in formation energy from one lanthanide to the next. In our tests against measurement, and relative to La₂O₃, the sesquioxides in plain r²SCAN are bound too weakly by 0.4 eV for each Pr, 0.25 for Nd and 0.1 for Sm, and too strongly by up to 0.1 for Tb to Er and 0.2 for Tm. Gd's and Lu's, with 4f in the valence, are 0.15 and 0.2 too weak on that scale. The steps are smaller in alloys. The energy above the hull mostly cancels these steps. A frozen 4f shell overstates the lanthanides' contraction. In our r²SCAN tests against measured cells, insulators' volumes were typically 2% too large with Pr or Nd and 1 to 2% too small with Dy to Tm, against 0.5% too large with Y, La or Lu. Tb's filled 4f level can really lie above the anions' bands, and narrow the gap greatly. Tb₂O₃'s measured optical gap is 3.8 eV (quoted by Gillen et al., arXiv:1208.0503), while in our test HSE06 gave 5.1 with Tb's 4f shell frozen.", "Its gap is called direct or indirect in the zone of the magnetic cell, which is 4 times as large as the crystal's primitive cell and folds its bands.", "The gap in r²SCAN is usually too narrow, unless a real 4f level lies inside it.", "r²SCAN can choose the wrong magnetic order, or give one to a crystal that really has none."], "values": {"formation_energy_eV_per_atom": -3.479, "energy_above_hull_meV_per_atom": 1, "band_gap_eV": 3.32, "gap_is_direct": false, "least_direct_gap_eV": 3.47, "density_g_per_cm3": 7.47, "volume_Å3_per_atom": 16.9, "magnetic_order_without_the_4f_moments_of_Tb": "antiferromagnetic", "kind_of_order_is_decided_in_this_method": true, "net_moment_without_the_4f_moments_of_Tb_μB_per_formula_unit": 0.0, "dimensions_of_bonding": 3, "is_polar": true, "nearest_neighbours_Å": {"Gd–O": 2.29, "Tb–O": 2.29, "Tb–S": 2.89}, "neighbours": {"Gd": "4 O (3 at 2.29 and 1 at 2.32 Å) and 3 S at 2.91 Å", "Tb": "4 O at 2.29 Å and 3 S at 2.89 Å", "O1": "3 Tb at 2.29 Å and 1 Gd at 2.32 Å", "O2": "1 Tb at 2.29 Å and 3 Gd at 2.29 Å", "S": "3 Tb at 2.89 Å and 3 Gd at 2.91 Å"}, "shortest_distances_of_other_pairs_Å": {"Gd–Tb": 3.64, "Gd–Gd": 3.83, "Tb–Tb": 3.83}, "lowest_mixture_of_other_formulas": [{"formula": "Gd2O2S", "space_group": "P-3m1", "share_of_atoms": 0.5, "formation_energy_eV_per_atom": -3.422, "structure_is_from": "the Materials Project"}, {"formula": "Tb2O2S", "space_group": "P-3m1", "share_of_atoms": 0.5, "formation_energy_eV_per_atom": -3.537, "structure_is_from": "the Materials Project"}], "energy_above_that_mixture_meV_per_atom": 1}, "structure": {"cell": {"a": 3.833, "c": 6.643}, "sites": [["Gd", "1a", 0, 0, 0], ["Tb", "1b", "1/3", "2/3", 0.4356], ["O", "1a", 0, 0, 0.349], ["O", "1b", "1/3", "2/3", 0.0914], ["S", "1c", "2/3", "1/3", 0.7165]], "relaxed_in": "r²SCAN", "before_relaxation": {"source": "a calculated one from the Open Quantum Materials Database", "space_group": "P3m1", "cell": {"a": 3.825, "c": 6.621}, "sites": [["Gd", "1a", 0, 0, 0], ["Tb", "1b", "1/3", "2/3", 0.4369], ["O", "1a", 0, 0, 0.3493], ["O", "1b", "1/3", "2/3", 0.0903], ["S", "1c", "2/3", "1/3", 0.7178]]}}, "notes_on_the_results": {"notes": ["Through its 4 O and 3 S, Gd shares edges with 6 Gd and 6 Tb, and corners with 3 Tb. Through its 4 O and 3 S, Tb shares edges with 6 Gd and 6 Tb, and corners with 3 Gd.", "The formation energy is relative to ferromagnetic hcp Gd, hcp Tb (taken without spin, though weak 5d moments would lower that metal by about 20 meV per atom in r²SCAN with 4f frozen), O₂ molecules and orthorhombic S₈."]}, "run_times": {"relaxation_and_ground_state": ["The learned potential PET-OMat, first guess at the structure, which DFT may not use (5 atoms): 11 s on 4 vCPUs (Intel Xeon).", "Our DFT code, r²SCAN single point, 7 runs (spin-polarised): from 9 s (5 atoms, 144 k-points, light settings) to 28 s (10 atoms, 72 k-points, light settings) on 4 vCPUs (Intel Xeon), summing to 2.1 min.", "Our DFT code, r²SCAN single point, 4 runs (spin-polarised): from 12 s (20 atoms, 48 k-points, light settings) to 56 s (20 atoms, 144 k-points) on 16 vCPUs (Intel Xeon), summing to 99 s.", "Our DFT code, r²SCAN relaxation (5 atoms, 144 k-points, spin-polarised, 7 steps): 22 s on 4 vCPUs (Intel Xeon).", "Our DFT code, r²SCAN single point with band energies, 2 runs (20 atoms, 144 k-points, spin-polarised): 45 s (bands at 29 k-points) and 77 s (bands at 68 k-points) on 16 vCPUs (Intel Xeon).", "Together these used 70 vCPU-minutes."]}}